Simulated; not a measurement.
{"series": "Knocking Al, kicked with any ligands of its own, off bare α-Al₂O₃(0001), along the normal, after a modification (O replaced by 2 F)", "what_changes": "the coverage, and with it the site", "about": "These values are gathered from the members' own records, and the series may have further members that aren't given here. A pair of members is compared in the methods that have both. The methods disagree on it if two put it in opposite orders, each by more than any stated margin, and it's otherwise too close to tell if one is within that margin. Signs are counted likewise. A percentage is null where the mean size is within the margin. Agreement between methods doesn't show that they're right.", "quantities": [{"quantity": "the least kick that takes it off, in eV", "methods_and_checks": ["Molecular dynamics in r²SCAN in VASP, on few k-points, with each threshold found to within 3%. Where surfaces are compared, each has one site, chosen for its few bonds to the host, and beside a foreign atom if any is. It needn't be the easiest site. A group's atoms all get the same velocity, and the threshold for a recoil of just one of them could be quite different. A sample was searched again in other functionals. Three thresholds in r²SCAN were checked against electron-beam damage. A threshold's largest part is the energy to free an atom, which was checked by 24 elements' cohesive energies, without zero-point or spin–orbit terms. In r²SCAN those are a mean of 0.36 eV (6%) off, and the differences between elements 0.51 eV (25%), of which 94% have the right sign. The three thresholds meet the marks that were set beforehand, and those differences miss theirs, of 20%. Neither check has a surface of this sort, so it's unchecked."], "members": [{"member": "none: Al from atom 133, with 3 bonds to O", "note": "Its own record lists doubts.", "r²SCAN": 16.9}, {"member": "1 in the cell, or 0.7 per nm²: AlF from atom 132, with 3 bonds to F and O", "r²SCAN": 14.9}, {"member": "7 in the cell, or 5.1 per nm²: AlF from atom 122, with 4 bonds to F and O", "note": "AlF₃ leaves. Its own record lists doubts.", "r²SCAN": 7.46}, {"member": "10 in the cell, or 7.3 per nm²: AlF from atom 119, with 3 bonds to F and O", "note": "AlF₃ leaves.", "r²SCAN": 8.3}, {"member": "14 in the cell, or 10.2 per nm²: AlF from atom 148, with 4 bonds to F", "r²SCAN": 17.0}]}, {"quantity": "the frozen removal energy, in eV", "methods_and_checks": ["In VASP, on few k-points. The energy to take the kicked atoms far away with every atom frozen, theirs and the slab's, as single points on the r²SCAN structure. The slab and the free atoms are each neutral, and each the lowest that a few starting spins led to. The other methods start from r²SCAN's electronic states, and only rVV10 has long-range dispersion. Nothing relaxes, so it's more than a desorption energy. It can't be measured."], "members": [{"member": "none: Al from atom 133, with 3 bonds to O", "note": "Its own record lists doubts.", "r²SCAN": 14.37, "r²SCAN+rVV10": 14.54, "PBEsol": 14.7, "RPBE": 13.05, "HSE06": 14.15}, {"member": "1 in the cell, or 0.7 per nm²: AlF from atom 132, with 3 bonds to F and O", "r²SCAN": 10.74, "r²SCAN+rVV10": 10.93, "PBEsol": 10.63, "RPBE": 9.43, "HSE06": 10.45}, {"member": "7 in the cell, or 5.1 per nm²: AlF from atom 122, with 4 bonds to F and O", "note": "Its own record lists doubts.", "r²SCAN": 11.63, "r²SCAN+rVV10": 11.82, "PBEsol": 11.14, "RPBE": 9.95, "HSE06": 11.57}, {"member": "10 in the cell, or 7.3 per nm²: AlF from atom 119, with 3 bonds to F and O", "r²SCAN": 12.0, "r²SCAN+rVV10": 12.19, "PBEsol": 11.38, "RPBE": 10.25, "HSE06": 12.15}, {"member": "14 in the cell, or 10.2 per nm²: AlF from atom 148, with 4 bonds to F", "r²SCAN": 13.51, "r²SCAN+rVV10": 13.65, "PBEsol": 12.59, "RPBE": 11.43, "HSE06": 13.83}], "agreement": {"margin": 0.1, "all methods": {"on_each_member's_sign": {"agree": 5, "disagree": 0}, "on_each_pair's_order": {"agree": 10, "disagree": 0}}, "r²SCAN+rVV10 against r²SCAN": {"on_each_member's_sign": {"agree": 5, "disagree": 0}, "on_each_pair's_order": {"agree": 10, "disagree": 0}, "mean_difference": 0.176, "mean_absolute_difference_as_percent_of_the_mean_size": 1.4, "mean_absolute_difference_in_changes_between_members_as_percent_of_their_mean_size": 1.3}, "PBEsol against r²SCAN": {"on_each_member's_sign": {"agree": 5, "disagree": 0}, "on_each_pair's_order": {"agree": 10, "disagree": 0}, "mean_difference": -0.362, "mean_absolute_difference_as_percent_of_the_mean_size": 4.0, "mean_absolute_difference_in_changes_between_members_as_percent_of_their_mean_size": 32.9}, "RPBE against r²SCAN": {"on_each_member's_sign": {"agree": 5, "disagree": 0}, "on_each_pair's_order": {"agree": 10, "disagree": 0}, "mean_difference": -1.63, "mean_absolute_difference_as_percent_of_the_mean_size": 13.1, "mean_absolute_difference_in_changes_between_members_as_percent_of_their_mean_size": 21.6}, "HSE06 against r²SCAN": {"on_each_member's_sign": {"agree": 5, "disagree": 0}, "on_each_pair's_order": {"agree": 10, "disagree": 0}, "mean_difference": -0.02, "mean_absolute_difference_as_percent_of_the_mean_size": 1.7, "mean_absolute_difference_in_changes_between_members_as_percent_of_their_mean_size": 17.4}}}]}